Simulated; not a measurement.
{"formula": "RhIr2Ga3", "space_group": "P4/mmm", "property": "relaxed structure and formation energy", "method": {"name": "r²SCAN", "program": "our DFT code", "known_error": "On alloys and other crystals with few anions or none in our tests, it missed measured formation enthalpies by 0.05 eV per atom and volumes by 1.5% on average. Its competing phases and elements may have used any of our builds. Put on one zero, their energies agreed within 0.13 meV per atom in nine of ten, but about one magnetic run in fifty ended in another state."}, "notes": ["A learned potential took the relaxation's first steps, and DFT finished it. No distortion of lower symmetry was looked for, except any that an order of spins or orbitals brings, so the crystal may be unstable against one.", "The values with spin–orbit coupling rest on a further run, with no atom moved. All the others leave it out. In our tests on six compounds, our DFT code and VASP differed by 0.01 eV per atom on average in the coupling's effect on the formation energy.", "The hull is built from a list of measured and predicted phases of these elements, in the same method. Most of those were relaxed by a learned potential and then loosely by DFT, which in a few left the potential's cell as it was.", "In our tests the cohesive energies of 22 transition metals missed by 0.4 eV per atom on average, and a compound carries its elements' errors in proportion.", "The states at the Fermi level are averaged over about 0.1 eV.", "A label such as Ga1 counts that element's sites, in the structure's order.", "The formation energy is relative to fcc Rh, fcc Ir and α-Ga.", "Our list of phases has no other structure of this formula, so none was compared."], "structure": {"cell": {"a": 3.018, "c": 9.053}, "sites": [["Rh", "1a", 0, 0, 0], ["Ir", "2g", 0, 0, 0.3323], ["Ga", "1d", 0.5, 0.5, 0.5], ["Ga", "2h", 0.5, 0.5, 0.1631]], "relaxed_in": "r²SCAN", "before_relaxation": {"source": "a calculated one from the Alexandria database", "space_group": "P4/mmm", "cell": {"a": 3, "c": 9.476}, "sites": [["Rh", "1a", 0, 0, 0], ["Ir", "2g", 0, 0, 0.3319], ["Ga", "1d", 0.5, 0.5, 0.5], ["Ga", "2h", 0.5, 0.5, 0.164]]}}, "values": {"formation_energy_eV_per_atom": -0.533, "energy_above_hull_meV_per_atom": 5, "cohesive_energy_eV_per_atom": 5.23, "band_gap_eV": 0.0, "states_at_fermi_level_per_eV_per_atom": 0.27, "unenhanced_sommerfeld_coefficient_mJ_per_K2_per_mol_of_atoms": 0.63, "density_g_per_cm3": 14.02, "volume_Å3_per_atom": 13.74, "magnetic_order": "none", "formation_energy_with_spin_orbit_eV_per_atom": -0.514, "band_gap_with_spin_orbit_eV": 0.0, "states_at_fermi_level_with_spin_orbit_per_eV_per_atom": 0.26, "dimensions_of_bonding": 3, "is_polar": false, "nearest_neighbours_Å": {"Rh–Ga": 2.6, "Ir–Ga": 2.62}, "neighbours": {"Rh": "8 Ga at 2.60 Å, 2 Ir at 3.01 Å and 4 Rh at 3.02 Å", "Ir": "8 Ga (4 at 2.62 and 4 at 2.63 Å), 1 Rh at 3.01 Å and 5 Ir (4 at 3.02 and 1 at 3.04 Å)", "Ga1": "8 Ir at 2.62 Å and 6 Ga (4 at 3.02 and 2 at 3.05 Å)", "Ga2": "4 Rh at 2.60 Å, 4 Ir at 2.63 Å and 6 Ga (1 at 2.95, 4 at 3.02 and 1 at 3.05 Å)"}, "lowest_mixture_of_other_formulas": [{"formula": "RhIrGa2", "space_group": "Fm-3m", "share_of_atoms": 0.667, "formation_energy_eV_per_atom": -0.586, "structure_is_from": "the Materials Project"}, {"formula": "IrGa", "space_group": "C2/m", "share_of_atoms": 0.333, "formation_energy_eV_per_atom": -0.441, "structure_is_by_analogy": true}], "energy_above_that_mixture_meV_per_atom": 5}, "notes_on_the_results": {"notes": ["The IrGa in the mixture lies 11 meV per atom below a measured form, which is in space group Pm-3m (COD 1523837).", "The relaxed crystal is itself among the listed phases, one from Alexandria.", "No lower state came from starting with parallel or opposed spins.", "Its electrons could fill whole bands, but these overlap the next by at least 0.99 eV."]}, "run_times": {"relaxation_and_ground_state": ["The learned potential PET-MAD, first guess at the structure, which DFT may not use (6 atoms): 12 s on 4 vCPUs (Intel Xeon).", "Our DFT code, r²SCAN single point, 12 runs: from 7 s (6 atoms, 384 k-points, light settings) to 27 s (12 atoms, 200 k-points, spin-polarised, light settings) on 4 vCPUs (AMD EPYC), summing to 2.5 min.", "Our DFT code, r²SCAN relaxation (6 atoms, 432 k-points, 4 steps): 11 s on 4 vCPUs (AMD EPYC).", "Our DFT code, r²SCAN relaxation (6 atoms, 1,024 k-points, 4 steps): 7 s on 16 vCPUs (AMD EPYC).", "Our DFT code, r²SCAN single point with band energies (6 atoms, 486 k-points, bands at 234 k-points): 14 s on 4 vCPUs (AMD EPYC).", "Our DFT code, r²SCAN single point with density of states (6 atoms, 288 k-points, 2,304-point k-mesh for the density of states): 13 s on 4 vCPUs (AMD EPYC).", "Our DFT code, r²SCAN+SOC single point with density of states (6 atoms, 288 k-points, 2,304-point k-mesh for the density of states): 17 s on 16 vCPUs (AMD EPYC).", "Together these used 20 vCPU-minutes."]}}